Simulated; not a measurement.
{"formula": "Ti6Ni5Pt", "space_group": "P-1", "property": "altermagnetism and spin splitting", "method": {"name": "r²SCAN", "program": "dft", "known_error": "Its classing of a given order agreed with a second analysis for all 137 antiferromagnets in our tests, so it is as sure as the calculated order and structure."}, "notes": ["The values leave out spin–orbit coupling.", "The remaining notes are on the crystal's structure and ground state.", "r²SCAN can give a metal moments that are too large, or that the real one lacks, and can choose the wrong order."], "caution": "The crystal's structure or ground state is in some doubt; see the notes after the results.", "values": {"is_altermagnet": false, "largest_spin_moment_within_a_sphere_μB": 0.69}, "structure": {"cell": {"a": 4.248, "b": 6.333, "c": 7.16, "alpha": 115.65, "beta": 105.41, "gamma": 91.26}, "sites": [["Ti", "2i", 0.1419, 0.4061, 0.3353], ["Ti", "2i", 0.1823, 0.9305, 0.3683], ["Ti", "2i", 0.4714, 0.2184, 0.9569], ["Ni", "1a", 0, 0, 0], ["Ni", "2i", 0.3798, 0.3889, 0.6898], ["Ni", "2i", 0.3966, 0.8003, 0.6868], ["Pt", "1c", 0, 0.5, 0]], "relaxed_in": "r²SCAN", "starting_structure": "a calculated one from the Alexandria database"}, "ground_state": {"method": "r²SCAN", "program": "dft", "energy_above_hull_meV_per_atom": 42, "magnetic_order": "antiferromagnetic", "kind_of_order_is_decided_in_this_method": false}, "notes_on_the_results": {"notes": ["In the calculated order, spins are parallel out to 4.25 Å, and opposed in all of the Ti2–Ti2 pairs at 5.51 Å and in none at 5.54 Å. An element's sites are numbered as they come in the structure. The real crystal's pattern can be another.", "It isn't an altermagnet, since a translation takes one spin's atoms to the other's, which makes the two spins' bands the same at every k-point. None of the orders that were searched is one.", "The remaining notes are on the crystal's structure and ground state.", "The magnetic order is undecided, since the lowest states are too close to rank with confidence."]}}